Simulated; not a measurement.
{"formula": "KAgCuBr5", "space_group": "C2/c", "property": "magnetic ground state among collinear orders", "method": {"name": "r²SCAN+rVV10", "program": "dft", "known_error": "On oxides and halides that come out as metals without a U in our tests, it told rightly whether a magnet has a net moment or is an antiferromagnet in 25 of 44, and gave moments to 32 of 38 that have no magnetic order. Its competing phases and elements may have used any of our builds. Put on one zero, their energies agreed within 0.13 meV per atom in nine of ten, but about one magnetic run in fifty ended in another state."}, "notes": ["The moments are spins alone, and a site's is that within a sphere whose radius is about 0.4 of its atom's shortest bond.", "A label such as Br2 counts that element's sites, in the structure's order.", "r²SCAN binds monovalent Cu in halides too weakly against divalent Cu and the metal, by 0.3 to 0.5 eV for each Cu atom in our tests against measurement. So it makes the real CuCl, CuBr and CuI unstable, and halides with less Cu too stable.", "Without a U, r²SCAN+rVV10 can turn an insulating oxide or halide with moments into a metal.", "r²SCAN+rVV10 can give a metal moments that are too large, or that the real one lacks, and can choose the wrong order."], "caution": "Some of these results are doubtful; see the notes after them.", "values": {"magnetic_order": "antiferromagnetic", "kind_of_order_is_decided_in_this_method": true, "net_moment_μB_per_formula_unit": 0.0, "site_moments_μB": {"Ag": [0.11, -0.11], "Cu": [0.38, -0.38], "Br2": [0.06, -0.06]}, "list_of_orders": [{"order": "the ground state's order (spins opposed in half of the Cu–Cu pairs at 5.49 Å and all at 6.35 Å)", "energy_meV_per_magnetic_atom": -17.0}, {"order": "spins opposed in all of the Cu–Cu pairs at 5.49 Å and none at 6.35 Å", "energy_meV_per_magnetic_atom": -2.1}, {"order": "parallel spins", "energy_meV_per_magnetic_atom": 0}, {"order": "spins opposed in none of the Cu–Cu pairs at 5.49 Å and half at 6.35 Å", "energy_meV_per_magnetic_atom": 4.8}]}, "structure": {"cell": {"a": 8.102, "b": 13.143, "c": 9.458, "beta": 111.57}, "sites": [["K", "4e", 0, 0.3303, 0.25], ["Ag", "4a", 0, 0, 0], ["Cu", "4e", 0, 0.6611, 0.25], ["Br", "4e", 0, 0.0786, 0.25], ["Br", "8f", 0.0701, 0.2238, 0.5891], ["Br", "8f", 0.1656, 0.4575, 0.9416]], "relaxed_in": "r²SCAN+rVV10", "starting_structure": "a calculated one from the Alexandria database"}, "ground_state": {"method": "r²SCAN+rVV10", "program": "dft", "energy_above_hull_meV_per_atom": 61}, "notes_on_the_results": {"notes": ["By their coarse meshes of k-points, the list's energies can be several meV off.", "Spins are opposed in half of the Cu–Cu pairs at 5.49 Å and in all at 6.35 Å. The spins form (110) layers 2.1 to 4.4 Å apart, two up and two down.", "This is the lowest state found from nine collinear starts. The list's distances and energies, per Cu, are from rougher runs with fewer k-points, on the structure relaxed from parallel spins. With the full k-points, and relaxed only where that promised a gain, this state lies 15.2 meV per Cu below parallel spins. Relaxing this order promised next to no gain, so its structure is the one to which the parallel start relaxed. The list leaves out further states, from +13.2 up."]}}